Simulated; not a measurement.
{"formula": "BeAl6O10", "space_group": "P2_1/c", "property": "relaxed structure and ground state", "method": {"name": "PBE+D3", "program": "dft", "in_general": "The crystal is relaxed with density functional theory in a plane-wave PAW code, using PBE+D3, with spin. That is PBE, a GGA functional, with the D3(BJ) correction for dispersion forces. DFT starts from a learned potential's guess (PET-MAD or PET-OMat) where that lies near the starting structure, and from the starting structure too where the guess goes far. A few collinear magnetic orders are tried wherever a moment survives, and the relaxation keeps the starting symmetry unless such an order lowers it. All this is at 0 K, for perfectly ordered crystals, without zero-point energy, spin–orbit coupling or a Hubbard U."}, "structure": {"cell": {"a": 8.953, "b": 13.87, "c": 9.586, "beta": 90.03}, "sites": [["Be", "4e", 0.156, 0.1444, 0.1256], ["Be", "4e", 0.344, 0.6455, 0.3725], ["Al", "4e", 0.0581, 0.1492, 0.459], ["Al", "4e", 0.1227, 0.6405, 0.5448], ["Al", "4e", 0.1295, 0.5412, 0.2799], ["Al", "4e", 0.1301, 0.7483, 0.2942], ["Al", "4e", 0.1401, 0.5421, 0.807], ["Al", "4e", 0.1454, 0.1558, 0.7905], ["Al", "4e", 0.3539, 0.6553, 0.0389], ["Al", "4e", 0.3654, 0.0398, 0.0301], ["Al", "4e", 0.3657, 0.0426, 0.5583], ["Al", "4e", 0.37, 0.2483, 0.0454], ["Al", "4e", 0.3767, 0.1404, 0.2947], ["Al", "4e", 0.4436, 0.6488, 0.7056], ["O", "4e", 0.0006, 0.0587, 0.8526], ["O", "4e", 0.0048, 0.7433, 0.6308], ["O", "4e", 0.0069, 0.0493, 0.3631], ["O", "4e", 0.0087, 0.6554, 0.8686], ["O", "4e", 0.0191, 0.6464, 0.3763], ["O", "4e", 0.2418, 0.6487, 0.7108], ["O", "4e", 0.2457, 0.056, 0.7101], ["O", "4e", 0.2446, 0.1499, 0.9707], ["O", "4e", 0.244, 0.2377, 0.2058], ["O", "4e", 0.2488, 0.5558, 0.4471], ["O", "4e", 0.2483, 0.0536, 0.1995], ["O", "4e", 0.254, 0.651, 0.2184], ["O", "4e", 0.2555, 0.7383, 0.4545], ["O", "4e", 0.2583, 0.5521, 0.9611], ["O", "4e", 0.2598, 0.1497, 0.4609], ["O", "4e", 0.4807, 0.1484, 0.128], ["O", "4e", 0.4922, 0.1534, 0.6199], ["O", "4e", 0.494, 0.5492, 0.609], ["O", "4e", 0.4952, 0.2432, 0.3827], ["O", "4e", 0.4976, 0.559, 0.1054]], "relaxed_in": "PBE+D3", "starting_structure": "a measured one from the Crystallography Open Database", "before_relaxation": {"space_group": "P2_1/c", "cell": {"a": 8.924, "b": 13.812, "c": 9.548, "beta": 90.03}, "sites": [["Be", "4e", 0.1557, 0.1441, 0.1254], ["Be", "4e", 0.3444, 0.645, 0.3722], ["Al", "4e", 0.0586, 0.1494, 0.4588], ["Al", "4e", 0.1229, 0.6407, 0.5451], ["Al", "4e", 0.1289, 0.5412, 0.2797], ["Al", "4e", 0.1301, 0.7484, 0.2944], ["Al", "4e", 0.1405, 0.542, 0.8074], ["Al", "4e", 0.1456, 0.1559, 0.7904], ["Al", "4e", 0.3535, 0.6554, 0.0389], ["Al", "4e", 0.3653, 0.0397, 0.0301], ["Al", "4e", 0.3657, 0.0426, 0.5586], ["Al", "4e", 0.3702, 0.2484, 0.0456], ["Al", "4e", 0.3768, 0.1405, 0.2951], ["Al", "4e", 0.4433, 0.6489, 0.7055], ["O", "4e", 0.0005, 0.059, 0.852], ["O", "4e", 0.0046, 0.7432, 0.6312], ["O", "4e", 0.008, 0.0497, 0.3624], ["O", "4e", 0.0087, 0.6556, 0.8692], ["O", "4e", 0.02, 0.6464, 0.3767], ["O", "4e", 0.2416, 0.6487, 0.7108], ["O", "4e", 0.245, 0.0557, 0.7097], ["O", "4e", 0.2454, 0.1501, 0.9704], ["O", "4e", 0.2447, 0.2379, 0.206], ["O", "4e", 0.2482, 0.5555, 0.4472], ["O", "4e", 0.2492, 0.0535, 0.1999], ["O", "4e", 0.2531, 0.651, 0.2179], ["O", "4e", 0.2548, 0.7387, 0.4546], ["O", "4e", 0.259, 0.552, 0.961], ["O", "4e", 0.2604, 0.1498, 0.461], ["O", "4e", 0.4797, 0.1485, 0.1285], ["O", "4e", 0.4919, 0.1533, 0.6204], ["O", "4e", 0.4936, 0.5497, 0.608], ["O", "4e", 0.4957, 0.2431, 0.3832], ["O", "4e", 0.4972, 0.5592, 0.1052]]}}, "values": {"volume_Å3_per_atom": 8.75, "density_g_per_cm3": 3.69, "formation_energy_eV_per_atom": -3.032, "band_gap_eV": 5.4, "least_direct_gap_eV": 5.4, "magnetic_order": "none"}, "measured": ["The calculation began from the structure of COD 1531069 (Alimpiev et al., Journal of Crystal Growth, 2002)."], "notes_on_the_results": {"notes": ["Relaxed BeAl₆O₁₀: space group P2_1/c, 136 atoms in the primitive cell, 8.75 Å³ per atom, 3.69 g/cm³", "Neighbours: Be1 and Be2 have 4 O at 1.57 to 1.70 Å [BeO₄ tetrahedron, angles 97 to 122°]. Al1 and Al12 have 4 O at 1.72 to 1.81 Å [AlO₄ tetrahedron, angles 106 to 117°]. Al2, Al3, Al4, Al8, Al10 and Al11 have 6 O at 1.83 to 2.05 Å [AlO₆ octahedron, uneven bonds, angles 79 to 104°]. Al5, Al6, Al7 and Al9 have 6 O at 1.82 to 2.06 Å [AlO₆ octahedron, uneven bonds, angles 77 to 105°]. O1, O2, O4, O17, O19 and O20 have 4 Al at 1.76 to 2.06 Å. O3 and O18 have 3 Al at 1.72 to 1.85 Å. O5, O8, O9, O10, O11, O12, O13 and O16 have 1 Be at 1.57 to 1.70 Å and 3 Al at 1.85 to 2.05 Å. O6 and O15 have 4 Al at 1.81 to 1.99 Å. O7 and O14 have 3 Al at 1.82 to 1.88 Å. The shortest Be–Al distance is 2.50 Å and Al–Al 2.71 Å.", "Formation energy: −3.032 eV per atom, from hcp Be (space group P6_3/mmc), fcc Al (space group Fm-3m) and O₂ molecules.", "Magnetism: no moments survive from a start with parallel spins.", "Band gap (PBE+D3): 5.40 eV, direct, at Γ."]}, "run_times": {"this_calculation": ["The learned potential PET-MAD, first guess at the structure, which DFT may not use (136 atoms): 37 s on 4 vCPUs (AMD EPYC).", "PBE+D3 single point, 2 runs (136 atoms): 45 s (8 k-points, spin-polarised) and 75 s (36 k-points) on 16 vCPUs (Intel Xeon).", "PBE+D3 relaxation (136 atoms, 8 k-points, 5 steps): 29 s on 16 vCPUs (Intel Xeon).", "PBE+D3 single point with band energies, 2 runs (136 atoms, 8 k-points): 36 s (bands at 16 k-points) and 95 s (bands at 54 k-points) on 16 vCPUs (Intel Xeon).", "s-dftd3, D3 dispersion energies at several volumes (136 atoms): 1 s on 4 vCPUs (AMD EPYC).", "Together these used 77 vCPU-minutes."]}}